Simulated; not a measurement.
{"formula": "PtAu3Ga2", "space_group": "Cmc2_1", "property": "optical response and colour of a metal", "method": {"name": "r²SCAN", "program": "dft", "known_error": "In our tests on 21 metals, its reflectance near 633 nm missed the measured one by 4 percentage points in the median, but by 19 to 28 in copper, TiN and AuAl₂, and in an earlier test by 38 in VN."}, "notes": ["The spectrum is that of independent particles, without local fields or spin–orbit coupling. The free electrons' damping isn't calculated, but taken as 0.1 eV. The transitions between bands are smeared by 0.1 eV, and their lifetimes, which would smooth peaks and dips, are left out.", "A reflectance is a flat surface's at normal incidence, and the colour is that of its mirror reflection in daylight. They and ε are means over polarisations. The film is free-standing and has that mean ε, and the sunlight is AM1.5G. The sphere is far smaller than the wavelength, and a value for a range is a mean over photon energy.", "r²SCAN puts the filled d bands of Au too high, so any transitions from them begin too low, in a true metal by some tenths of an eV.", "The lowest plasmon is taken as the first energy at which ε₁ rises through zero with an ε₂ under 2, or under 5 if that zero is sharp."], "structure": {"cell": {"a": 3.492, "b": 17.607, "c": 6.605}, "sites": [["Pt", "4a", 0, 0.172, 0], ["Au", "4a", 0, 0.0857, 0.3762], ["Au", "4a", 0, 0.3266, 0.1347], ["Au", "4a", 0, 0.4626, 0.5613], ["Ga", "4a", 0, 0.0604, 0.7588], ["Ga", "4a", 0, 0.2843, 0.7497]], "relaxed_in": "r²SCAN", "starting_structure": "a calculated one, made by putting other elements into a structure from the Materials Project or the Crystallography Open Database and relaxing it with the learned potential PET-OMat"}, "values": {"unscreened_plasma_energy_of_free_electrons_eV": 5.16, "least_unscreened_plasma_energy_over_polarisations_eV": 4.85, "polarisation_of_plasmon_and_onset": "along c", "lowest_plasmon_eV": null, "interband_onset_eV": null, "reflectance_percent": {"450 nm": 61, "550 nm": 64, "633 nm": 64, "650 nm": 64}, "permittivity_at_633_nm": {"ε1": -7.9, "ε2": 23}, "interband_ε2": {"0.5 eV": 110, "0.75 eV": 59, "1 eV": 39, "1.25 eV": 35, "1.5 eV": 29, "2 eV": 23, "3 eV": 11, "5 eV": 6.3}, "plasmonic_quality_−ε1/ε2_at_633_nm": 0.34, "colour_CIELAB": {"L*": 84, "a*": -1, "b*": 2, "C*": 3}, "sunlight_absorbed_by_an_opaque_piece_percent": 31, "daylight_through_a_10_nm_film_percent": 20, "width_of_hyperbolic_range_eV": 0.0, "absorption_of_a_small_sphere_in_water_um2_per_um3": {"400 to 700 nm": 16, "700 to 1350 nm": 4.1}, "mean_interband_ε2_from_800_to_2500_nm": 48}, "ground_state": {"method": "r²SCAN", "program": "dft", "energy_above_hull_meV_per_atom": 60, "magnetic_order": "none"}, "notes_on_the_results": {"notes": ["The free electrons' plasma energy is 5.16 eV (5.1 along a, 4.9 along b and 5.5 along c). The plasmon is given for light polarised along c, where the crystal conducts best. That polarisation's ε₁ first rises through zero at 11.73 eV, but with an ε₂ of 2.1 that is too damped to count as a plasmon. With such a loss a zero counts only if its width is under a fifth of its energy, and this one's width is more than that energy. That polarisation has no plasmon up to 24 eV.", "For light polarised along c, the ε₂ of the transitions between bands is already over 1 at 0.3 eV, the lowest energy that is looked at, so no onset is given.", "At 633 nm, depending on the polarisation, it reflects 70% along a, 61% along b and 61% along c, a contrast of 8 points by the unrounded values.", "The absorption of a small sphere of it in water has no strong, clear peak between 0.5 and 5 eV, but rises to 74 μm² per μm³ by 5 eV. The sphere's plasmon needs ε₁ near −3.5 and a small ε₂."]}, "run_times": {"this_property": ["r²SCAN single point with independent-particle optics (12 atoms, 320 k-points, 160-point k-mesh for the optics, 173 bands, k·p interpolation between the k-points): 2.6 min on 4 vCPUs (AMD EPYC)."]}}